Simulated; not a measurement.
{"formula": "Sr3Sn5S12", "space_group": "Ia-3d", "property": "relaxed structure and formation energy", "method": {"name": "r²SCAN+rVV10", "program": "dft"}, "notes": ["A learned potential took the relaxation's first steps, and DFT finished it. No distortion of lower symmetry was looked for, except any that an order of spins or orbitals brings, so the crystal may be unstable against one.", "The values with spin–orbit coupling rest on a further run, with no atom moved. All the others leave it out.", "The hull is built from a list of measured and predicted phases of these elements, in the same method. Most of those were relaxed by a learned potential and then loosely by DFT, which in a few left the potential's cell as it was.", "The states at the Fermi level are averaged over about 0.1 eV.", "A label such as Sn1 counts that element's sites, in the structure's order.", "The formation energy is relative to fcc Sr (ferromagnetic in r²SCAN+rVV10, unlike the real metal; the moments lower that metal by about 8 meV per Sr atom), grey Sn and orthorhombic S₈.", "Our list of phases has no other structure of this formula, so none was compared."], "values": {"formation_energy_eV_per_atom": -1.076, "energy_above_hull_meV_per_atom": 60, "cohesive_energy_eV_per_atom": 4.08, "band_gap_eV": 0.0, "states_at_fermi_level_per_eV_per_atom": 0.19, "unenhanced_sommerfeld_coefficient_mJ_per_K2_per_mol_of_atoms": 0.46, "density_g_per_cm3": 3.99, "volume_Å3_per_atom": 25.84, "magnetic_order": "none", "list_of_orders": [{"order": "parallel spins", "energy_meV_per_magnetic_atom": -6.4}, {"order": "no moments", "energy_meV_per_magnetic_atom": 0}], "formation_energy_with_spin_orbit_eV_per_atom": -1.071, "band_gap_with_spin_orbit_eV": 0.0, "states_at_fermi_level_with_spin_orbit_per_eV_per_atom": 0.2, "dimensions_of_bonding": 3, "is_polar": false, "nearest_neighbours_Å": {"Sn–S": 2.42, "Sr–S": 3.08}, "neighbours": {"Sr": "8 S (4 at 3.08 and 4 at 3.09 Å)", "Sn1": "6 S at 2.67 Å [SnS₆ octahedron, angles 83 to 97°]", "Sn2": "4 S at 2.42 Å [SnS₄ tetrahedron, angles 100 to 114°]", "S": "2 Sn at 2.42 and 2.67 Å (124° apart) and 2 Sr at 3.08 and 3.09 Å"}, "lowest_mixture_of_other_formulas": [{"formula": "SrSnS3", "space_group": "Pnma", "share_of_atoms": 0.75, "formation_energy_eV_per_atom": -1.339, "structure_is_from": "the Materials Project"}, {"formula": "Sn2S3", "space_group": "Pnma", "share_of_atoms": 0.25, "formation_energy_eV_per_atom": -0.523, "structure_is_from": "the Materials Project"}], "energy_above_that_mixture_meV_per_atom": 60}, "structure": {"cell": {"a": 16.049}, "sites": [["Sr", "24c", 0.125, 0, 0.25], ["Sn", "16a", 0, 0, 0], ["Sn", "24d", 0.375, 0, 0.25], ["S", "96h", 0.0284, 0.0613, 0.6522]], "relaxed_in": "r²SCAN+rVV10", "before_relaxation": {"source": "a calculated one from the Alexandria database", "space_group": "Ia-3d", "cell": {"a": 16.259}, "sites": [["Sr", "24c", 0.125, 0, 0.25], ["Sn", "16a", 0, 0, 0], ["Sn", "24d", 0.375, 0, 0.25], ["S", "96h", 0.0276, 0.0606, 0.6528]]}}, "notes_on_the_results": {"notes": ["Through its 8 S, Sr shares edges with 4 Sr and 6 Sn, and corners with 4 Sn. Through its 6 S, Sn1 shares edges with 6 Sr, and corners with 6 Sn (Sn–S–Sn 124°). Through its 4 S, Sn2 shares edges with 2 Sr, and corners with 4 Sr and 4 Sn (Sn–S–Sn 124°).", "This is the lowest state found from six collinear starts. The list's distances and energies, per magnetic atom, are from rougher runs with fewer k-points, on the structure relaxed from parallel spins. With the two compared states relaxed and with the full k-points, none of them keeps its moments. The atoms that count as magnetic here are 2/5 of the Sn.", "Its Fermi level lies about 0.7 eV above a gap of about 0.9 eV, with 8 electrons between them for every 80 atoms.", "With spin–orbit coupling it has no gap, as the last band that the electrons could fill and the next overlap by at least 0.04 eV. Without it there is none, as they overlap by at least 0.04 eV. The two overlaps come from different k-points, so a change in them needn't all be the coupling's."], "on_the_method": {"known_error": "On compounds with a large volume per atom in our tests, it missed measured formation enthalpies by 0.06 eV per atom and volumes by 1.7% on average. Its competing phases and elements may have used any of our builds. Put on one zero, their energies agreed within 0.13 meV per atom in nine of ten, but about one magnetic run in fifty ended in another state."}}, "run_times": {"relaxation_and_ground_state": ["The learned potential PET-MAD, first guess at the structure, which DFT may not use (80 atoms): 17 s on 4 vCPUs (Intel Xeon).", "r²SCAN+rVV10 single point, 11 runs: from 11 s (80 atoms, 3×3×3 k-mesh) to 2.7 min (80 atoms, 4×4×4 k-mesh, spin-polarised) on 16 vCPUs, summing to 8.7 min.", "r²SCAN+rVV10 relaxation, 2 runs (80 atoms, 3×3×3 k-mesh, spin-polarised, 5 steps): 35 to 84 s each on 16 vCPUs.", "r²SCAN+rVV10 single point with band energies (80 atoms, 3×3×3 k-mesh, bands at 9 k-points): 44 s on 16 vCPUs (Intel Xeon).", "r²SCAN+rVV10 single point with density of states (80 atoms, 3×3×3 k-mesh, 6×6×6 k-mesh for the density of states): 2.8 min on 16 vCPUs (Intel Xeon).", "r²SCAN+rVV10+SOC single point with density of states (80 atoms, 3×3×3 k-mesh, 6×6×6 k-mesh for the density of states): 1.9 h on 16 vCPUs (AMD EPYC).", "r²SCAN+rVV10+SOC single point with band energies (80 atoms, 3×3×3 k-mesh, bands at 3 k-points): 94 s on 16 vCPUs (AMD EPYC).", "Together these used 34 vCPU-hours."]}}